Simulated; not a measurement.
{"formula": "Rb2KMn3Br9", "space_group": "R-3m", "property": "refractive index and optical absorption", "method": {"name": "r²SCAN+U+rVV10 by independent particles, moved to HSE06's gap, without excitons, local fields, phonons or spin–orbit coupling", "program": "dft", "known_error": "We have no test on magnets, and in our tests on 54 other crystals with direct gaps over 1.2 eV, it missed the refractive index measured below the gap by 3% on average."}, "notes": ["In a magnet one shift for all transitions is crude, and those within an ion's own shell, which colour many such crystals, are missing.", "The onsets share the error of HSE06's gap. We have no test on such salts of divalent manganese, and in our tests on ten ionic halides without moments, to which it gave 4 to 6 eV, HSE06 was 1.1 to 2.6 eV narrower than the measured band gap.", "The remaining notes are on the crystal's structure and ground state.", "In our tests on five chlorides and bromides, the gap in r²SCAN with a U was up to 1.5 eV too narrow.", "r²SCAN+U+rVV10 can choose the wrong magnetic order, or give one to a crystal that really has none."], "values": {"refractive_index_at_long_wavelengths": 1.83, "electronic_permittivity": 3.36, "refractive_index_at_589_nm": 1.88, "refractive_index_at_589_nm_by_polarisation": {"across c": 1.87, "along c": 1.88}, "birefringence_at_long_wavelengths": 0.011, "birefringence_at_589_nm": 0.011, "abbe_number": 29, "onset_of_direct_absorption_at_1_per_μm_eV": 4.65, "onset_above_band_gap_eV": 0.1, "onset_of_direct_absorption_at_10_per_μm_eV": 5.02, "direct_absorption_at_589_nm_per_μm": 0, "efficiency_of_an_ideal_solar_cell_0.5_μm_thick_by_direct_absorption_percent": 0.0}, "structure": {"cell": {"a": 7.448, "c": 28.423}, "sites": [["Rb", "6c", 0, 0, 0.2245], ["K", "3a", 0, 0, 0], ["Mn", "3b", 0, 0, 0.5], ["Mn", "6c", 0, 0, 0.3878], ["Br", "9e", 0.5, 0, 0], ["Br", "18h", 0.1666, 0.8334, 0.5563]], "relaxed_in": "r²SCAN+U+rVV10 (U = 1.7 eV on Mn)", "starting_structure": "a calculated one, made by putting other elements into a structure from the Materials Project or the Crystallography Open Database and relaxing it with the learned potential PET-OMat"}, "ground_state": {"method": "r²SCAN+U+rVV10", "program": "dft", "energy_above_hull_meV_per_atom": 22, "magnetic_order": "antiferromagnetic"}, "notes_on_the_results": {"notes": ["Every transition is moved up by 0.63 eV, which makes the least direct gap 4.55 eV, as in HSE06. That is also its band gap.", "The transition across r²SCAN+U+rVV10's least direct gap is forbidden or nearly so: its Kane energy 2|p|²/m is under 0.01 eV. The first transition at that point whose mean Kane energy is 1 eV or more lies 0.10 eV higher.", "Some polarisation reaches 1 per μm at 4.64 eV, and at 4.84 eV all of them do, a spread of 0.20 eV. By axis, it is first reached at 4.64 eV across c and 4.84 eV along c.", "Up to 12 eV, the mean ε₂, smoothed by 0.1 eV, has peaks of 3.3 at 5.8 eV, 4.7 at 7.8 eV and 4.9 at 9.0 eV."]}, "run_times": {"this_property": ["HSE06 single point with band energies (30 atoms, 16 k-points, bands at 2 k-points, spin-polarised): 1.8 min on 32 vCPUs (Intel Xeon).", "r²SCAN+U+rVV10 single point with independent-particle optics (30 atoms, 50 k-points, 324 bands, k·p interpolation between the k-points, spin-polarised): 5.4 min on 16 vCPUs (Intel Xeon).", "r²SCAN+U+rVV10 single point with independent-particle optics (30 atoms, 50 k-points, 1 k-point for the optics, 106 empty bands, spin-polarised): 78 s on 16 vCPUs (Intel Xeon).", "Together these used 2.7 vCPU-hours."]}}